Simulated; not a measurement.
{"series": "A molecule breaks one of a surface atom's bonds (the etchant: HF; the proton's relay: a group of the surface; the surface: β-Si₃N₄(10-10) with 4.5 NH₂ and 4.5 NH per nm²; the site: 1; the atom's end groups at first: F; the kind of bond: one to the solid; the earlier steps' gas: HF)", "what_changes": "the number of earlier steps on that atom", "about": "These values are gathered from the members' own records, and the series may have further members that aren't given here. A pair of members is compared in the methods that have both. The methods disagree on it if two put it in opposite orders, each by more than any stated margin, and it's otherwise too close to tell if one is within that margin. Signs are counted likewise. A percentage is null where the mean size is within the margin. Agreement between methods doesn't show that they're right.", "quantities": [{"quantity": "the barrier from the lowest earlier minimum on the surface to the saddle, in eV", "methods_and_checks": ["Plane-wave PAW DFT on slabs in VASP 6.6.1, with no zero-point terms. A learned potential proposed the structures, r²SCAN+rVV10 converged them, and any other method is a single point on those. Where 17 saddles from the same search were set against experiments, mostly for small molecules on silicon and metals, r²SCAN+rVV10's energy from the gas was off by 0.38 eV on average (70% of their mean size), and too low in 16. Against seven measured activation energies of eliminations from silanes, halodisilanes and germanes in the gas, r²SCAN+rVV10 with zero-point terms was off by 0.18 eV on average (8%), and missed our mark on the changes between like reactions (0.28 eV off, or about 100% of their mean size). On those molecules ωB97M-V (7%) and CCSD(T) (5%) met our marks. The highest step of one atom's removal didn't predict the measured activation energies of eight whole etches of Si and SiO₂, and missed our mark. Three of those, all by halogens or their atoms, had a stage for which no path to a stable product was found, and the other five were off by 0.8 eV on average (about 80%). These checks, and any counts of repeated searches, are from calculations in our DFT code, another code. The quickest 26 of 28 steps that were searched afresh in both codes had the same sort of outcome, though in one a search found only a part of the path. Their r²SCAN+rVV10 barriers and other energies differed by a mean 0.018 eV (under 2%), and by at most 0.05 eV but for two reaction energies (0.13 and 0.28 eV), whose searches probably found different products. The other 2 weren't compared. RPBE has no dispersion term, so can put a state that dispersion binds, as it does a large adsorbed molecule, far too high. The methods' agreement is therefore also counted without it. A value “on a cluster” is a hybrid's on the slab, corrected to the named method on a cluster that is cut from it, and so isn't independent of that hybrid's."], "members": [{"member": "0, (*N)₃SiF, bond to *N (a back bond)", "r²SCAN+rVV10": 2.02, "HSE06-D3(BJ)": 2.19, "rev-vdW-DF2": 2.0, "RPBE": 2.0, "ωB97M-V on a cluster": 2.18}, {"member": "1, (*N)₂SiF₂, bond to *N (a back bond)", "r²SCAN+rVV10": 1.49, "HSE06-D3(BJ)": 1.53, "rev-vdW-DF2": 1.56, "RPBE": 1.53, "ωB97M-V on a cluster": 1.6}, {"member": "2, (*N)SiF₃, bond to *N (a back bond)", "r²SCAN+rVV10": 1.47, "CCSD(T) on a cluster": 1.58, "HSE06-D3(BJ)": 1.55, "rev-vdW-DF2": 1.45, "RPBE": 1.41, "ωB97M-V on a cluster": 1.64}], "agreement": {"margin": 0.03, "all methods but RPBE and ωB97M-V on a cluster and CCSD(T) on a cluster": {"on_each_member's_sign": {"agree": 3, "disagree": 0}, "on_each_pair's_order": {"agree": 2, "disagree": 0, "too_close_to_tell": 1}}, "all methods": {"on_each_member's_sign": {"agree": 3, "disagree": 0}, "on_each_pair's_order": {"agree": 2, "disagree": 1}}, "HSE06-D3(BJ) against r²SCAN+rVV10": {"on_each_member's_sign": {"agree": 3, "disagree": 0}, "on_each_pair's_order": {"agree": 2, "disagree": 0, "too_close_to_tell": 1}, "mean_difference": 0.0967, "mean_absolute_difference_as_percent_of_the_mean_size": 5.8, "mean_absolute_difference_in_changes_between_members_as_percent_of_their_mean_size": 23.6}, "rev-vdW-DF2 against r²SCAN+rVV10": {"on_each_member's_sign": {"agree": 3, "disagree": 0}, "on_each_pair's_order": {"agree": 2, "disagree": 0, "too_close_to_tell": 1}, "mean_difference": 0.01, "mean_absolute_difference_as_percent_of_the_mean_size": 2.2, "mean_absolute_difference_in_changes_between_members_as_percent_of_their_mean_size": 16.4}, "RPBE against r²SCAN+rVV10": {"on_each_member's_sign": {"agree": 3, "disagree": 0}, "on_each_pair's_order": {"agree": 2, "disagree": 0, "too_close_to_tell": 1}, "mean_difference": -0.0133, "mean_absolute_difference_as_percent_of_the_mean_size": 2.4, "mean_absolute_difference_in_changes_between_members_as_percent_of_their_mean_size": 18.2}, "ωB97M-V on a cluster against r²SCAN+rVV10": {"on_each_member's_sign": {"agree": 3, "disagree": 0}, "on_each_pair's_order": {"agree": 2, "disagree": 0, "too_close_to_tell": 1}, "mean_difference": 0.147, "mean_absolute_difference_as_percent_of_the_mean_size": 8.8, "mean_absolute_difference_in_changes_between_members_as_percent_of_their_mean_size": 10.9}}}, {"quantity": "the largest rise on the whole way from the reactants to the products, any desorption included, in eV", "methods_and_checks": ["Plane-wave PAW DFT on slabs in VASP 6.6.1, with no zero-point terms. A learned potential proposed the structures, r²SCAN+rVV10 converged them, and any other method is a single point on those. Where 17 saddles from the same search were set against experiments, mostly for small molecules on silicon and metals, r²SCAN+rVV10's energy from the gas was off by 0.38 eV on average (70% of their mean size), and too low in 16. Against seven measured activation energies of eliminations from silanes, halodisilanes and germanes in the gas, r²SCAN+rVV10 with zero-point terms was off by 0.18 eV on average (8%), and missed our mark on the changes between like reactions (0.28 eV off, or about 100% of their mean size). On those molecules ωB97M-V (7%) and CCSD(T) (5%) met our marks. The highest step of one atom's removal didn't predict the measured activation energies of eight whole etches of Si and SiO₂, and missed our mark. Three of those, all by halogens or their atoms, had a stage for which no path to a stable product was found, and the other five were off by 0.8 eV on average (about 80%). These checks, and any counts of repeated searches, are from calculations in our DFT code, another code. The quickest 26 of 28 steps that were searched afresh in both codes had the same sort of outcome, though in one a search found only a part of the path. Their r²SCAN+rVV10 barriers and other energies differed by a mean 0.018 eV (under 2%), and by at most 0.05 eV but for two reaction energies (0.13 and 0.28 eV), whose searches probably found different products. The other 2 weren't compared. RPBE has no dispersion term, so can put a state that dispersion binds, as it does a large adsorbed molecule, far too high. The methods' agreement is therefore also counted without it. A value “on a cluster” is a hybrid's on the slab, corrected to the named method on a cluster that is cut from it, and so isn't independent of that hybrid's."], "members": [{"member": "0, (*N)₃SiF, bond to *N (a back bond)", "r²SCAN+rVV10": 2.02, "HSE06-D3(BJ)": 2.19, "rev-vdW-DF2": 2.0, "RPBE": 2.0, "ωB97M-V on a cluster": 2.18}, {"member": "1, (*N)₂SiF₂, bond to *N (a back bond)", "r²SCAN+rVV10": 1.49, "HSE06-D3(BJ)": 1.53, "rev-vdW-DF2": 1.56, "RPBE": 1.53, "ωB97M-V on a cluster": 1.6}, {"member": "2, (*N)SiF₃, bond to *N (a back bond)", "r²SCAN+rVV10": 1.47, "CCSD(T) on a cluster": 1.58, "HSE06-D3(BJ)": 1.55, "rev-vdW-DF2": 1.45, "RPBE": 1.41, "ωB97M-V on a cluster": 1.64}], "agreement": {"margin": 0.03, "all methods but RPBE and ωB97M-V on a cluster and CCSD(T) on a cluster": {"on_each_member's_sign": {"agree": 3, "disagree": 0}, "on_each_pair's_order": {"agree": 2, "disagree": 0, "too_close_to_tell": 1}}, "all methods": {"on_each_member's_sign": {"agree": 3, "disagree": 0}, "on_each_pair's_order": {"agree": 2, "disagree": 1}}, "HSE06-D3(BJ) against r²SCAN+rVV10": {"on_each_member's_sign": {"agree": 3, "disagree": 0}, "on_each_pair's_order": {"agree": 2, "disagree": 0, "too_close_to_tell": 1}, "mean_difference": 0.0967, "mean_absolute_difference_as_percent_of_the_mean_size": 5.8, "mean_absolute_difference_in_changes_between_members_as_percent_of_their_mean_size": 23.6}, "rev-vdW-DF2 against r²SCAN+rVV10": {"on_each_member's_sign": {"agree": 3, "disagree": 0}, "on_each_pair's_order": {"agree": 2, "disagree": 0, "too_close_to_tell": 1}, "mean_difference": 0.01, "mean_absolute_difference_as_percent_of_the_mean_size": 2.2, "mean_absolute_difference_in_changes_between_members_as_percent_of_their_mean_size": 16.4}, "RPBE against r²SCAN+rVV10": {"on_each_member's_sign": {"agree": 3, "disagree": 0}, "on_each_pair's_order": {"agree": 2, "disagree": 0, "too_close_to_tell": 1}, "mean_difference": -0.0133, "mean_absolute_difference_as_percent_of_the_mean_size": 2.4, "mean_absolute_difference_in_changes_between_members_as_percent_of_their_mean_size": 18.2}, "ωB97M-V on a cluster against r²SCAN+rVV10": {"on_each_member's_sign": {"agree": 3, "disagree": 0}, "on_each_pair's_order": {"agree": 2, "disagree": 0, "too_close_to_tell": 1}, "mean_difference": 0.147, "mean_absolute_difference_as_percent_of_the_mean_size": 8.8, "mean_absolute_difference_in_changes_between_members_as_percent_of_their_mean_size": 10.9}}}, {"quantity": "the saddle's energy from the gas, in eV", "methods_and_checks": ["Plane-wave PAW DFT on slabs in VASP 6.6.1, with no zero-point terms. A learned potential proposed the structures, r²SCAN+rVV10 converged them, and any other method is a single point on those. Where 17 saddles from the same search were set against experiments, mostly for small molecules on silicon and metals, r²SCAN+rVV10's energy from the gas was off by 0.38 eV on average (70% of their mean size), and too low in 16. Against seven measured activation energies of eliminations from silanes, halodisilanes and germanes in the gas, r²SCAN+rVV10 with zero-point terms was off by 0.18 eV on average (8%), and missed our mark on the changes between like reactions (0.28 eV off, or about 100% of their mean size). On those molecules ωB97M-V (7%) and CCSD(T) (5%) met our marks. The highest step of one atom's removal didn't predict the measured activation energies of eight whole etches of Si and SiO₂, and missed our mark. Three of those, all by halogens or their atoms, had a stage for which no path to a stable product was found, and the other five were off by 0.8 eV on average (about 80%). These checks, and any counts of repeated searches, are from calculations in our DFT code, another code. The quickest 26 of 28 steps that were searched afresh in both codes had the same sort of outcome, though in one a search found only a part of the path. Their r²SCAN+rVV10 barriers and other energies differed by a mean 0.018 eV (under 2%), and by at most 0.05 eV but for two reaction energies (0.13 and 0.28 eV), whose searches probably found different products. The other 2 weren't compared. RPBE has no dispersion term, so can put a state that dispersion binds, as it does a large adsorbed molecule, far too high. The methods' agreement is therefore also counted without it. A value “on a cluster” is a hybrid's on the slab, corrected to the named method on a cluster that is cut from it, and so isn't independent of that hybrid's."], "members": [{"member": "0, (*N)₃SiF, bond to *N (a back bond)", "r²SCAN+rVV10": 1.07, "HSE06-D3(BJ)": 1.28, "rev-vdW-DF2": 1.08, "RPBE": 1.39, "ωB97M-V on a cluster": 1.34}, {"member": "1, (*N)₂SiF₂, bond to *N (a back bond)", "r²SCAN+rVV10": 0.56, "HSE06-D3(BJ)": 0.66, "rev-vdW-DF2": 0.67, "RPBE": 0.97, "ωB97M-V on a cluster": 0.78}, {"member": "2, (*N)SiF₃, bond to *N (a back bond)", "r²SCAN+rVV10": 0.63, "CCSD(T) on a cluster": 0.83, "HSE06-D3(BJ)": 0.78, "rev-vdW-DF2": 0.65, "RPBE": 1.0, "ωB97M-V on a cluster": 0.86}], "agreement": {"margin": 0.03, "all methods but RPBE and ωB97M-V on a cluster and CCSD(T) on a cluster": {"on_each_member's_sign": {"agree": 3, "disagree": 0}, "on_each_pair's_order": {"agree": 2, "disagree": 0, "too_close_to_tell": 1}}, "all methods": {"on_each_member's_sign": {"agree": 3, "disagree": 0}, "on_each_pair's_order": {"agree": 2, "disagree": 0, "too_close_to_tell": 1}}, "HSE06-D3(BJ) against r²SCAN+rVV10": {"on_each_member's_sign": {"agree": 3, "disagree": 0}, "on_each_pair's_order": {"agree": 3, "disagree": 0}, "mean_difference": 0.153, "mean_absolute_difference_as_percent_of_the_mean_size": 20.4, "mean_absolute_difference_in_changes_between_members_as_percent_of_their_mean_size": 21.6}, "rev-vdW-DF2 against r²SCAN+rVV10": {"on_each_member's_sign": {"agree": 3, "disagree": 0}, "on_each_pair's_order": {"agree": 2, "disagree": 0, "too_close_to_tell": 1}, "mean_difference": 0.0467, "mean_absolute_difference_as_percent_of_the_mean_size": 6.2, "mean_absolute_difference_in_changes_between_members_as_percent_of_their_mean_size": 19.6}, "RPBE against r²SCAN+rVV10": {"on_each_member's_sign": {"agree": 3, "disagree": 0}, "on_each_pair's_order": {"agree": 2, "disagree": 0, "too_close_to_tell": 1}, "mean_difference": 0.367, "mean_absolute_difference_as_percent_of_the_mean_size": 48.7, "mean_absolute_difference_in_changes_between_members_as_percent_of_their_mean_size": 17.6}, "ωB97M-V on a cluster against r²SCAN+rVV10": {"on_each_member's_sign": {"agree": 3, "disagree": 0}, "on_each_pair's_order": {"agree": 3, "disagree": 0}, "mean_difference": 0.24, "mean_absolute_difference_as_percent_of_the_mean_size": 31.9, "mean_absolute_difference_in_changes_between_members_as_percent_of_their_mean_size": 9.8}}}, {"quantity": "the adsorption energy, in eV", "methods_and_checks": ["Plane-wave PAW DFT on slabs in VASP 6.6.1, with no zero-point terms. A learned potential proposed the structures, r²SCAN+rVV10 converged them, and any other method is a single point on those. Where 17 saddles from the same search were set against experiments, mostly for small molecules on silicon and metals, r²SCAN+rVV10's energy from the gas was off by 0.38 eV on average (70% of their mean size), and too low in 16. Against seven measured activation energies of eliminations from silanes, halodisilanes and germanes in the gas, r²SCAN+rVV10 with zero-point terms was off by 0.18 eV on average (8%), and missed our mark on the changes between like reactions (0.28 eV off, or about 100% of their mean size). On those molecules ωB97M-V (7%) and CCSD(T) (5%) met our marks. The highest step of one atom's removal didn't predict the measured activation energies of eight whole etches of Si and SiO₂, and missed our mark. Three of those, all by halogens or their atoms, had a stage for which no path to a stable product was found, and the other five were off by 0.8 eV on average (about 80%). These checks, and any counts of repeated searches, are from calculations in our DFT code, another code. The quickest 26 of 28 steps that were searched afresh in both codes had the same sort of outcome, though in one a search found only a part of the path. Their r²SCAN+rVV10 barriers and other energies differed by a mean 0.018 eV (under 2%), and by at most 0.05 eV but for two reaction energies (0.13 and 0.28 eV), whose searches probably found different products. The other 2 weren't compared. RPBE has no dispersion term, so can put a state that dispersion binds, as it does a large adsorbed molecule, far too high. The methods' agreement is therefore also counted without it. A value “on a cluster” is a hybrid's on the slab, corrected to the named method on a cluster that is cut from it, and so isn't independent of that hybrid's."], "members": [{"member": "0, (*N)₃SiF, bond to *N (a back bond)", "r²SCAN+rVV10": -0.95, "HSE06-D3(BJ)": -0.91, "rev-vdW-DF2": -0.92, "RPBE": -0.6, "ωB97M-V on a cluster": -0.84}, {"member": "1, (*N)₂SiF₂, bond to *N (a back bond)", "r²SCAN+rVV10": -0.93, "HSE06-D3(BJ)": -0.87, "rev-vdW-DF2": -0.89, "RPBE": -0.56, "ωB97M-V on a cluster": -0.82}, {"member": "2, (*N)SiF₃, bond to *N (a back bond)", "r²SCAN+rVV10": -0.84, "CCSD(T) on a cluster": -0.75, "HSE06-D3(BJ)": -0.77, "rev-vdW-DF2": -0.8, "RPBE": -0.41, "ωB97M-V on a cluster": -0.78}], "agreement": {"margin": 0.03, "all methods but RPBE and ωB97M-V on a cluster and CCSD(T) on a cluster": {"on_each_member's_sign": {"agree": 3, "disagree": 0}, "on_each_pair's_order": {"agree": 2, "disagree": 0, "too_close_to_tell": 1}}, "all methods": {"on_each_member's_sign": {"agree": 3, "disagree": 0}, "on_each_pair's_order": {"agree": 2, "disagree": 0, "too_close_to_tell": 1}}, "HSE06-D3(BJ) against r²SCAN+rVV10": {"on_each_member's_sign": {"agree": 3, "disagree": 0}, "on_each_pair's_order": {"agree": 2, "disagree": 0, "too_close_to_tell": 1}, "mean_difference": 0.0567, "mean_absolute_difference_as_percent_of_the_mean_size": 6.2, "mean_absolute_difference_in_changes_between_members_as_percent_of_their_mean_size": 27.3}, "rev-vdW-DF2 against r²SCAN+rVV10": {"on_each_member's_sign": {"agree": 3, "disagree": 0}, "on_each_pair's_order": {"agree": 2, "disagree": 0, "too_close_to_tell": 1}, "mean_difference": 0.0367, "mean_absolute_difference_as_percent_of_the_mean_size": 4.0, "mean_absolute_difference_in_changes_between_members_as_percent_of_their_mean_size": 9.1}, "RPBE against r²SCAN+rVV10": {"on_each_member's_sign": {"agree": 3, "disagree": 0}, "on_each_pair's_order": {"agree": 2, "disagree": 0, "too_close_to_tell": 1}, "mean_difference": 0.383, "mean_absolute_difference_as_percent_of_the_mean_size": 42.3, "mean_absolute_difference_in_changes_between_members_as_percent_of_their_mean_size": 72.7}, "ωB97M-V on a cluster against r²SCAN+rVV10": {"on_each_member's_sign": {"agree": 3, "disagree": 0}, "on_each_pair's_order": {"agree": 2, "disagree": 0, "too_close_to_tell": 1}, "mean_difference": 0.0933, "mean_absolute_difference_as_percent_of_the_mean_size": 10.3, "mean_absolute_difference_in_changes_between_members_as_percent_of_their_mean_size": 45.5}}}, {"quantity": "the reaction energy, in eV", "methods_and_checks": ["Plane-wave PAW DFT on slabs in VASP 6.6.1, with no zero-point terms. A learned potential proposed the structures, r²SCAN+rVV10 converged them, and any other method is a single point on those. Where 17 saddles from the same search were set against experiments, mostly for small molecules on silicon and metals, r²SCAN+rVV10's energy from the gas was off by 0.38 eV on average (70% of their mean size), and too low in 16. Against seven measured activation energies of eliminations from silanes, halodisilanes and germanes in the gas, r²SCAN+rVV10 with zero-point terms was off by 0.18 eV on average (8%), and missed our mark on the changes between like reactions (0.28 eV off, or about 100% of their mean size). On those molecules ωB97M-V (7%) and CCSD(T) (5%) met our marks. The highest step of one atom's removal didn't predict the measured activation energies of eight whole etches of Si and SiO₂, and missed our mark. Three of those, all by halogens or their atoms, had a stage for which no path to a stable product was found, and the other five were off by 0.8 eV on average (about 80%). These checks, and any counts of repeated searches, are from calculations in our DFT code, another code. The quickest 26 of 28 steps that were searched afresh in both codes had the same sort of outcome, though in one a search found only a part of the path. Their r²SCAN+rVV10 barriers and other energies differed by a mean 0.018 eV (under 2%), and by at most 0.05 eV but for two reaction energies (0.13 and 0.28 eV), whose searches probably found different products. The other 2 weren't compared. RPBE has no dispersion term, so can put a state that dispersion binds, as it does a large adsorbed molecule, far too high. The methods' agreement is therefore also counted without it. A value “on a cluster” is a hybrid's on the slab, corrected to the named method on a cluster that is cut from it, and so isn't independent of that hybrid's."], "members": [{"member": "0, (*N)₃SiF, bond to *N (a back bond)", "note": "It's to the lowest product found. The path's own is -0.45 eV in r²SCAN+rVV10.", "r²SCAN+rVV10": -0.69, "HSE06-D3(BJ)": -0.49, "rev-vdW-DF2": -0.61, "RPBE": -0.3}, {"member": "1, (*N)₂SiF₂, bond to *N (a back bond)", "note": "It's to the lowest product found. The path's own is -1.12 eV in r²SCAN+rVV10. The lowest product also has Si79–N104 formed, which its energy includes.", "r²SCAN+rVV10": -1.26, "HSE06-D3(BJ)": -1.17, "rev-vdW-DF2": -1.06, "RPBE": -0.79}, {"member": "2, (*N)SiF₃, bond to *N (a back bond)", "r²SCAN+rVV10": -0.4, "CCSD(T) on a cluster": -0.44, "HSE06-D3(BJ)": -0.24, "rev-vdW-DF2": -0.38, "RPBE": -1.07, "ωB97M-V on a cluster": -0.31}], "agreement": {"margin": 0.03, "all methods but RPBE and CCSD(T) on a cluster and ωB97M-V on a cluster": {"on_each_member's_sign": {"agree": 3, "disagree": 0}, "on_each_pair's_order": {"agree": 3, "disagree": 0}}, "all methods": {"on_each_member's_sign": {"agree": 3, "disagree": 0}, "on_each_pair's_order": {"agree": 1, "disagree": 2}}, "HSE06-D3(BJ) against r²SCAN+rVV10": {"on_each_member's_sign": {"agree": 3, "disagree": 0}, "on_each_pair's_order": {"agree": 3, "disagree": 0}, "mean_difference": 0.15, "mean_absolute_difference_as_percent_of_the_mean_size": 19.1, "mean_absolute_difference_in_changes_between_members_as_percent_of_their_mean_size": 12.8}, "rev-vdW-DF2 against r²SCAN+rVV10": {"on_each_member's_sign": {"agree": 3, "disagree": 0}, "on_each_pair's_order": {"agree": 3, "disagree": 0}, "mean_difference": 0.1, "mean_absolute_difference_as_percent_of_the_mean_size": 12.8, "mean_absolute_difference_in_changes_between_members_as_percent_of_their_mean_size": 20.9}, "RPBE against r²SCAN+rVV10": {"on_each_member's_sign": {"agree": 3, "disagree": 0}, "on_each_pair's_order": {"agree": 1, "disagree": 2}, "mean_difference": 0.0633, "mean_absolute_difference_as_percent_of_the_mean_size": 65.1, "mean_absolute_difference_in_changes_between_members_as_percent_of_their_mean_size": 132.6}}}]}